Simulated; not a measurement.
{"formula": "Cu2TeS", "space_group": "P-4m2", "property": "Bader charges", "method": {"name": "r²SCAN, with Bader's analysis of the density", "program": "our DFT code", "known_error": "In our tests on over 100 crystals, our DFT code's and VASP's mean charges of an element differed by 0.01 e in the median, and by about 0.3 e at most, in perchlorates, where our DFT code's match a calculation with all the electrons."}, "notes": ["A Bader charge is not an oxidation state: in a salt it's usually smaller, and in an alloy it also counts how the atoms share the space.", "Our own script averages the atoms' charges, and gives any maximum of the density on a bond between two like atoms of a non-metal or metalloid to those atoms.", "Electrons between the atoms, as in an electride, count as an atom's unless the density has a maximum there.", "The values leave out spin–orbit coupling."], "values": {"mean_charges_e": {"Cu": 0.43, "Te": -0.1, "S": -0.76}, "mean_basin_volumes_Å3": {"Cu": 14.2, "Te": 31.4, "S": 22.8}}, "structure": {"cell": {"a": 3.81, "c": 5.689}, "sites": [["Cu", "2g", 0, 0.5, 0.2967], ["Te", "1a", 0, 0, 0], ["S", "1c", 0.5, 0.5, 0.5]], "relaxed_in": "r²SCAN", "starting_structure": "a calculated one from the Alexandria database"}, "ground_state": {"method": "r²SCAN", "program": "our DFT code", "energy_above_hull_meV_per_atom": 1, "magnetic_order": "none"}, "run_times": {"this_property": ["Our DFT code, r²SCAN single point with Bader charges (4 atoms, 2,592 k-points): 25 s on 4 vCPUs (AMD EPYC)."]}}